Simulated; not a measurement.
{"formula": "SrSnGeO5", "space_group": "C2/c", "property": "surface energy and band edges", "of": {"face": "(1 1 0)", "termination": "O, with Sr at 1.48 Å beneath it as cut"}, "method": {"name": "r²SCAN on a slab, with HSE06 for the band edges that are marked so", "program": "dft", "known_error": "In our tests on ten faces, ionisation energies were on average 0.4 eV off in HSE06 and 0.8 in r²SCAN, and up to 1.1 and 1.7 too low (MgO), and seven faces' affinities 0.3 and 0.4 eV off on average, and up to 0.9 and 1.2; the surface energy is untested."}, "notes": ["The band edges are the crystal's own, and leave out the face's states in the gap.", "The cut isn't flat, but goes round some atoms.", "The cut breaks 14.5 Sr–O (2.54 to 2.58 Å) and 4.8 Sn–O (2.12 Å) bonds per nm², for the two new faces together.", "The slab is bare and stoichiometric. A learned potential (PET-OMat) chose its cut and starting positions, from which r²SCAN relaxed it, with its middle held. A reconstruction may have been missed.", "The values leave out spin–orbit coupling.", "The remaining notes are on the crystal's structure and ground state.", "The gap in r²SCAN is typically 20 to 30% too narrow, by our tests."], "caution": "Some of these results are doubtful; see the notes after them.", "values": {"surface_energy_J_per_m2": 1.21, "ionisation_energy_eV": 7.65, "electron_affinity_eV": 4.38, "ionisation_energy_hse06_eV": 8.47, "electron_affinity_hse06_eV": 4.12, "gap_at_face_eV": 1.97, "filled_surface_states_above_valence_top_eV": 1.3, "tensile_surface_stress_averaged_over_directions_N_per_m": 2.2, "outer_atoms_move_out_from_slab_middle_A": {"O": -0.46}}, "structure": {"cell": {"a": 6.917, "b": 9.322, "c": 7.32, "beta": 113.36}, "sites": [["Sr", "4e", 0, 0.3351, 0.25], ["Sn", "4a", 0, 0, 0], ["Ge", "4e", 0, 0.6856, 0.25], ["O", "4e", 0, 0.0766, 0.25], ["O", "8f", 0.1045, 0.2074, 0.6125], ["O", "8f", 0.1844, 0.4318, 0.9203]], "relaxed_in": "r²SCAN", "starting_structure": "a calculated one from the Alexandria database", "slab": {"atoms": 48, "thickness_A": 15.7, "surface_cell": {"a": 5.8, "b": 7.32, "gamma": 103.7}}}, "ground_state": {"method": "r²SCAN", "program": "dft", "energy_above_hull_meV_per_atom": 0, "magnetic_order": "none"}, "notes_on_the_results": {"notes": ["The surface stress isn't converged with thickness: a thinner slab gives 1.7 N/m."]}, "run_times": {"this_property": ["The learned potential PET-OMat, first guess at the structure, which DFT may not use (16 atoms): 13 s on 4 vCPUs (AMD EPYC).", "The learned potential PET-OMat, screening and relaxations of candidate slabs, 3 runs (at most 128 atoms): from 99 s (1 face) to 14 min (14 faces) on 16 vCPUs (AMD EPYC), summing to 19 min.", "r²SCAN relaxation in a fixed cell (64 atoms, 6 k-points, cell with vacuum, 5 steps): 61 s on 4 vCPUs (AMD EPYC 9R45).", "r²SCAN relaxation in a fixed cell, 5 runs (cell with vacuum): from 26 s (64 atoms, 6 k-points, 6 steps) to 98 s (96 atoms, 6 k-points, 7 steps) on 16 vCPUs, summing to 3.9 min.", "r²SCAN single point, 6 runs: from 10 s (16 atoms, 54 k-points) to 63 s (64 atoms, 6 k-points, cell with vacuum) on 4 vCPUs, summing to 3.6 min.", "r²SCAN single point, 6 runs (cell with vacuum): from 20 s (48 atoms, 12 k-points) to 83 s (96 atoms, 6 k-points) on 16 vCPUs (Intel Xeon), summing to 3.7 min.", "r²SCAN single point with band energies, 3 runs (cell with vacuum): from 55 s (48 atoms, 12 k-points, bands at 29 k-points) to 1.8 min (96 atoms, 6 k-points, bands at 17 k-points) on 16 vCPUs (Intel Xeon), summing to 4.5 min.", "r²SCAN single point with band energies, 2 runs (16 atoms, bands at 1 k-point): 12 s (24 k-points) and 14 s (45 k-points) on 4 vCPUs (Intel Xeon).", "HSE06 single point with band energies (16 atoms, 24 k-points, bands at 1 k-point): 20 s on 16 vCPUs (Intel Xeon).", "HSE06 single point, 3 runs (cell with vacuum): from 62 s (64 atoms, 4 k-points) to 1.8 min (32 atoms, 6 k-points) on 16 vCPUs, summing to 4.5 min.", "Together these used 9.9 vCPU-hours.", "These runs were for 3 cuts of its faces together."]}}